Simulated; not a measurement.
{"formula": "Hf4FeCo2", "space_group": "R-3m", "property": "magnetocrystalline anisotropy and orbital moments", "method": {"name": "r²SCAN with spin–orbit coupling, in the projected form, by second variation, summed by tetrahedra, without the spins' canting", "program": "dft", "known_error": "On 20 ferromagnetic metals in our tests, given their measured structures and orders, it had the measured easy direction for 16 and the anisotropy constant within a factor of two for 10, but another order can reverse its sign. r²SCAN has no unique form for spins that can tilt. On 60 random magnets with small cells, in the DFT code but with smearing, older PAW data and coarser k-meshes, the spin–orbit part in its multicollinear form, which we trust less, differed from the projected form's by a median of 21%, and had the other sign for 6."}, "notes": ["With so heavy an element, second variation can be a third off a self-consistent result.", "The anisotropy is for 0 K, and includes the dipolar energy. We haven't tested the orbital moments against measurements.", "An element's sites are numbered as they come in the structure.", "The remaining notes are on the crystal's structure and ground state.", "r²SCAN puts the magnetic metals Cr, Fe and Co too low in energy beside many of their compounds, so one that has been made can seem unstable, most of all where that element is among its competing phases.", "r²SCAN can give a metal moments that are too large, or that the real one lacks, and can choose the wrong order."], "caution": "The crystal's structure or ground state is in some doubt; see the notes after the results.", "structure": {"cell": {"a": 4.409, "c": 21.41}, "sites": [["Hf", "6c", 0, 0, 0.1266], ["Hf", "6c", 0, 0, 0.3774], ["Fe", "3a", 0, 0, 0], ["Co", "6c", 0, 0, 0.2518]], "relaxed_in": "r²SCAN", "starting_structure": "a calculated one from the Alexandria database"}, "values": {"anisotropy_constant_MJ_per_m3": 0.16, "anisotropy_energy_meV_per_magnetic_atom": 0.04, "easy_axis": "a", "hard_axis": "[0.50 1 0.05]", "direction_is_clear_of_the_k_point_error": false, "orbital_moments_μB": {"spins along a": {"Hf1": 0.004, "Hf2": -0.007, "Fe": 0.004, "Co": 0.046}, "spins along [0.50 1 −0.68]": {"Hf1": -0.003, "Hf2": 0.0, "Fe": 0.004, "Co": 0.045}}}, "ground_state": {"method": "r²SCAN", "program": "dft", "energy_above_hull_meV_per_atom": 143, "magnetic_order": "antiferromagnetic"}, "notes_on_the_results": {"notes": ["In the calculated order, spins are opposed in 1/3 of the Co–Fe pairs at 3.09 Å and in 2/3 of the Co–Co pairs at 4.32 Å. The real crystal's pattern can be another.", "Spin–orbit coupling is added to the collinear state by second variation. In r²SCAN the spin moments within atomic spheres are Fe ±1.06, Co ±0.97 μB. The magnetic atoms are taken to be those of Fe and Co.", "The easiest direction comes out as a. Spins along [0.50 1 −0.68] cost 0.0399 meV per magnetic atom more, and along [0.50 1 0.05], the hardest, 0.0986. The barrier between the first two is K = 0.160 MJ/m³, to within about 0.090 from the k-points and how they are summed. K is too near its error, so which direction is easier isn't settled. The order has less symmetry than the crystal, and this is for the domain whose spins are reversed by the shortest step along [110] and kept by that along a.", "In meV per magnetic atom, the energy along [0.50 1 −0.68] less that along a is made of +0.0136 from spin–orbit coupling in second variation with smearing, +0.0228 from removing the smearing and +0.0035 from the dipolar fields between the atoms (without a sample's shape). Half the change in each element's spin–orbit energy is Hf −0.0259, Fe +0.0077, Co +0.0060. That splits what two elements cause together equally between them, and would add up to the first part if second order were exact. Here the shares add up to −0.0122, which is far from it, so they are at best a rough guide to which element causes the anisotropy.", "Orbital moments are means over a site's atoms, projected on orthogonalised (Löwdin) atomic orbitals, in second variation, and positive where parallel to the atom's spin.", "The dipolar part is summed over the spin density of the run without spin–orbit coupling. It leaves out each atom's field on itself, taking an atom to be all the points that lie nearest to it. With touching spheres as the atoms, it would be +0.0032 meV per magnetic atom, in place of +0.0035.", "In its projected form, r²SCAN sees the spin density only along the direction that is being tested, so a tilt of the spins away from that direction has no exchange field. Symmetry lets the spins cant when they lie along some of these directions. The projected form leaves out the energy of that canting, which can exceed the whole anisotropy, and reverse its sign.", "The finest k-mesh has 4,050 points. The directions' energies are summed on it by tetrahedra, which have no smearing but converge more slowly with the k-mesh. The density, the spin and orbital moments and the elements' shares have a Gaussian smearing of 0.1 eV. The PAW data and the cutoff, of 561 eV, are the defaults of the DFT code.", "The remaining notes are on the crystal's structure and ground state.", "In its magnetic order, a distortion strains the crystal by up to 0.3% and shifts atoms by up to 0.01 Å, which is averaged out in the structure that is given."]}, "run_times": {"this_property": ["r²SCAN single point (14 atoms, 150 k-points, spin-polarised): 67 s on 8 vCPUs (Intel Xeon).", "NumPy and SciPy, dipolar sum over the spin density: 6 s on 8 vCPUs (Intel Xeon).", "r²SCAN single point with force-theorem magnetic anisotropy, continued from the converged state, 2 runs (14 atoms, 150 k-points, spin-polarised): 20 min (1,200-point k-mesh for the non-self-consistent bands) and 53 min (4,050-point k-mesh for the non-self-consistent bands) on 8 vCPUs (Intel Xeon).", "Together these used 9.9 vCPU-hours."]}}